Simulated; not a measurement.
{"formula": "K3NaPu2O6", "space_group": "C2/c", "property": "magnetic ground state among collinear orders", "method": {"name": "r²SCAN", "program": "dft", "known_error": "On compounds of Ce, Yb and the actinides in our tests, it told rightly whether a magnet has a net moment or is an antiferromagnet in 29 of 41, and gave moments to 30 of 43 that have no magnetic order."}, "notes": ["The moments are spins alone, and a site's is that within a sphere whose radius is about 0.4 of its atom's shortest bond.", "A label such as Pu1 counts that element's sites, in the structure's order.", "The values with spin–orbit coupling rest on a further run, with no atom moved and the spins started along c. All the others leave it out. A small change in an actinide's spin doesn't show that the coupling matters little.", "A partly filled 5f shell has several states in r²SCAN, and a calculation can end in one that is up to 0.1 eV per atom above the lowest, with another gap and another ranking of the magnetic orders.", "The moments on plutonium are the spins alone, without the orbital moment, which opposes the spin and is usually as large or larger. The real moments on plutonium, and their order, may be quite different, or they may vanish.", "r²SCAN puts the filled 5f levels of plutonium too high and the empty ones too low, so the real gap may be much wider than r²SCAN's, as it was by 1.5 to 2 eV in our tests of three dioxides.", "With spin–orbit coupling a gap in r²SCAN is usually too narrow, so it needn't be nearer the real one than the gap without."], "caution": "Some of these results are doubtful; see the notes after them.", "structure": {"cell": {"a": 6.097, "b": 10.465, "c": 12.486, "beta": 99.32}, "sites": [["K", "4c", 0.25, 0.25, 0], ["K", "8f", 0.2323, 0.0779, 0.5], ["Na", "4e", 0, 0.9161, 0.25], ["Pu", "4e", 0, 0.2499, 0.25], ["Pu", "4e", 0, 0.5835, 0.25], ["O", "8f", 0.0974, 0.4164, 0.1532], ["O", "8f", 0.1523, 0.0997, 0.1553], ["O", "8f", 0.1526, 0.2676, 0.6542]], "relaxed_in": "r²SCAN", "starting_structure": "a guess, made by putting other elements into another crystal's structure, and relaxing or resizing it with learned potentials"}, "values": {"magnetic_order": "ferromagnetic", "kind_of_order_is_decided_in_this_method": false, "net_moment_μB_per_formula_unit": 8.0, "magnetisation_T": 0.47, "site_moments_μB": {"Pu1": 3.61, "Pu2": 3.61, "O1": -0.06, "O2": -0.04, "O3": -0.04}, "with_spin_orbit": {"sizes_of_spin_moments_μB": {"Pu": 3.44}, "net_spin_moment_μB_per_formula_unit": 7.71}, "without_it_on_the_same_k_points": {"sizes_of_spin_moments_μB": {"Pu": 3.61}, "net_spin_moment_μB_per_formula_unit": 8.0}, "list_of_orders": [{"order": "parallel spins", "energy_meV_per_magnetic_atom": 0}, {"order": "spins opposed in none of the Pu1–Pu2 pairs at 3.49 Å, none at 3.51 Å and half at 6.48 Å", "energy_meV_per_magnetic_atom": 0.0}, {"order": "spins opposed in none of the Pu1–Pu2 pairs at 3.49 Å, none at 3.51 Å and all at 6.48 Å", "energy_meV_per_magnetic_atom": 0.1}, {"order": "spins opposed in half of the Pu1–Pu2 pairs at 3.49 Å, 1/4 at 3.51 Å and 1/4 at 6.48 Å", "energy_meV_per_magnetic_atom": 13.5}, {"order": "spins opposed in all of the Pu1–Pu2 pairs at 3.49 Å, none at 3.51 Å and all at 6.48 Å", "energy_meV_per_magnetic_atom": 21}]}, "ground_state": {"method": "r²SCAN", "program": "dft", "energy_above_hull_meV_per_atom": 0}, "notes_on_the_results": {"notes": ["By their coarse meshes of k-points, the list's energies can be several meV off.", "The magnetic order is undecided, since the lowest states are too close to rank with confidence. One of them has opposed spins and no net moment, and the values are for another.", "This is the lowest state found from 23 collinear starts. The list's distances and energies, per Pu, are from rougher runs with fewer k-points, on the structure relaxed from parallel spins. The list leaves out further states, from +18.6 up."]}}